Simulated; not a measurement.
{"formula": "Ra2MnTaO6", "space_group": "I4/mmm", "property": "magnetocrystalline anisotropy and orbital moments", "method": {"name": "r²SCAN with spin–orbit coupling, in the projected form, by second variation", "program": "dft", "known_error": "Our tests hardly cover such a crystal, and so don't give its error. r²SCAN has no unique form for spins that can tilt. On 60 random magnets with small cells, in the DFT code but with older PAW data and coarser k-meshes, the spin–orbit part in its multicollinear form, which we trust less, differed from the projected form's by a median of 21%, and had the other sign for 6. In the projected form, second variation came within 10% of self-consistent runs for 56 of the 58 of those that had both."}, "notes": ["These values belong to the calculated collinear order, which may well not be the real one, and another order would have others.", "With so heavy an element, second variation can be a third off a self-consistent result.", "None of the insulators with first-row d³ or high-spin d⁵ ions that we set against measurement had a measured anisotropy over 0.3 meV per magnetic atom. Where the calculated one was larger, PBE and r²SCAN have differed by as much as a factor of two or three.", "The anisotropy is for 0 K, and includes the dipolar energy. We haven't tested the orbital moments against measurements.", "An element's sites are numbered as they come in the structure.", "The remaining notes are on the crystal's structure and ground state.", "Nearly all the compounds of Ra from which the hull is built are copies of like elements' compounds, so a missing competing phase is likelier than usual.", "In our tests on oxides, the gap in r²SCAN with a U missed measured ones by 0.5 eV on average, and was about as often too wide as too narrow.", "r²SCAN+U can choose the wrong magnetic order, or give one to a crystal that really has none."], "caution": "Some of these results are doubtful; see the notes after them.", "values": {"anisotropy_constant_MJ_per_m3": 0.87, "anisotropy_energy_meV_per_magnetic_atom": 0.77, "easy_axis": "c", "hard_axis": "[110]", "direction_is_clear_of_the_known_error": null, "orbital_moments_μB": {"spins along c": {"Mn": -0.03}, "spins along [1 −1 0]": {"Mn": -0.004}}}, "structure": {"cell": {"a": 5.634, "c": 8.916}, "sites": [["Ra", "4d", 0, 0.5, 0.25], ["Mn", "2a", 0, 0, 0], ["Ta", "2b", 0, 0, 0.5], ["O", "4e", 0, 0, 0.2792], ["O", "8h", 0.2456, 0.2456, 0]], "relaxed_in": "r²SCAN+U (U = 1.7 eV on Mn)", "starting_structure": "a guess, made by putting other elements into another crystal's structure, with its cell estimated from like compounds, by learned potentials and a fit to DFT's volumes"}, "ground_state": {"method": "r²SCAN+U", "program": "dft", "energy_above_hull_meV_per_atom": 29, "magnetic_order": "antiferromagnetic"}, "notes_on_the_results": {"notes": ["In the calculated order, spins are opposed in all of the Mn–Mn pairs at 5.63 Å and in half at 5.98 Å. The real crystal's pattern can be another.", "These values may be far off, even in sign, since it is an insulator whose Mn has 4 of one spin's d orbitals, and none of the other's, over 80% full.", "Spin–orbit coupling is added to the collinear state by second variation. In r²SCAN the spin moments within atomic spheres are Mn ±3.27, O1 ±0.05 μB. This calculation leaves out the U, so its moments and gap differ from the ground state's. Without spin–orbit coupling, and on a rough k-mesh, the gap is about 1.1 eV.", "The easiest direction comes out as c. Spins along [1 −1 0] cost 0.77 meV per magnetic atom more, and along [110], the hardest, 0.94. The barrier between the first two is K = 0.87 MJ/m³. The order has less symmetry than the crystal, and this is for the domain whose spins are reversed by the shortest step along [1 −1 1] and kept by that along [111].", "In meV per magnetic atom, the energy along [1 −1 0] less that along c is made of +0.75 from spin–orbit coupling in second variation and +0.02 from the dipolar fields between the atoms (without a sample's shape). Half the change in each element's spin–orbit energy is Ra +0.00, Mn +0.78, Ta +0.00, O −0.03. That splits what two elements cause together equally between them, and would add up to the first part if second order were exact.", "Orbital moments are means over a site's atoms, projected on orthogonalised (Löwdin) atomic orbitals, in second variation, and positive where parallel to the atom's spin.", "The dipolar part is summed over the spin density of the run without spin–orbit coupling. It leaves out each atom's field on itself, taking an atom to be all the points that lie nearest to it. With touching spheres as the atoms, it would be +0.04 meV per magnetic atom, in place of +0.02.", "In its projected form, r²SCAN sees the spin density only along the direction that is being tested, so a tilt of the spins away from that direction has no exchange field.", "The finest k-mesh has 256 points, with a smearing of 0.05 eV. The directions are compared by their free energies at that smearing. The PAW data and the cutoff, of 594 eV, are the defaults of the DFT code.", "The remaining notes are on the crystal's structure and ground state.", "In rougher runs, whose k-points may differ, another magnetic order lies only 0.4 meV per Mn above the one that is given, and has a gap in r²SCAN+U that is about 0.7 eV wider."]}, "run_times": {"this_property": ["r²SCAN single point (20 atoms, 32 k-points, spin-polarised): 42 s on 4 vCPUs (Intel Xeon).", "NumPy and SciPy, dipolar sum over the spin density: 20 s on 4 vCPUs (Intel Xeon).", "r²SCAN single point with force-theorem magnetic anisotropy, continued from the converged state, 2 runs (20 atoms, 32 k-points, spin-polarised): 2.2 min and 6.3 min (256-point k-mesh for the non-self-consistent bands) on 4 vCPUs (Intel Xeon).", "Together these used 38 vCPU-minutes."]}}